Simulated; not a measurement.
{"formula": "Zr2Se3S", "space_group": "Pmn2_1", "property": "piezoelectric response", "method": {"name": "r²SCAN+rVV10, from the Berry phases and stresses of strained cells, the Born charges and the vibrations at Γ, at 0 K, with the response to a field in r²SCAN", "program": "dft", "known_error": "In our tests of r²SCAN on three crystals like wurtzite, d₃₃ was 2 to 20% from the measured one, and a soft crystal's coefficients, or those whose electrons' and atoms' parts largely cancel, can be much further off."}, "notes": ["The coefficients are the independent ones of one domain, in Voigt's notation, with x along a and y in the plane of a and b. e is for a held strain, and d for a free crystal. Both change sign in the inverted crystal."], "caution": "Some of these results are doubtful; see the notes after them.", "values": {"largest_longitudinal_e_C_per_m2": 0.06, "largest_longitudinal_d_pC_per_N": 3.9, "largest_shear_d_pC_per_N": 10.8, "size_of_hydrostatic_d_pC_per_N": 1.7, "largest_longitudinal_g_mV_m_per_N": 33.4, "largest_thickness_coupling_k2_percent": 0.2, "largest_shear_thickness_coupling_k2_percent": 0.2, "largest_clamped_film_e31f_C_per_m2": 0.11, "largest_harvesting_figure_GPa": 0.05, "e_C_per_m2": {"e15": 0.08, "e24": 0.07, "e31": -0.01, "e32": -0.01, "e33": -0.06}, "d_pC_per_N": {"d15": 10.8, "d24": 10.2, "d31": 0.0, "d32": 0.0, "d33": -1.8}, "elastic_constants_GPa": {"C11": 121, "C12": 25.8, "C13": 8.8, "C22": 120, "C23": 8.9, "C33": 34.3, "C44": 6.5, "C55": 7.0, "C66": 47.1}}, "structure": {"cell": {"a": 3.762, "b": 6.513, "c": 12.418}, "sites": [["Zr", "2a", 0, 0.0804, 0], ["Zr", "2a", 0, 0.4146, 0.4987], ["Se", "2a", 0, 0.4163, 0.1253], ["Se", "2a", 0, 0.7491, 0.8703], ["Se", "2a", 0, 0.75, 0.3713], ["S", "2a", 0, 0.0837, 0.6108]], "relaxed_in": "r²SCAN+rVV10", "starting_structure": "a calculated one from the Open Quantum Materials Database"}, "ground_state": {"method": "r²SCAN+rVV10", "program": "dft", "energy_above_hull_meV_per_atom": 7, "magnetic_order": "none"}, "notes_on_the_results": {"notes": ["The longitudinal e is largest in size along c, at −0.06 C/m². Of that, −0.04 comes from the electrons with the atoms held, and −0.02 from the atoms' shifts.", "A plate's most nearly longitudinal thickness vibration has a coupling k² of up to 0.2%, with the plate's normal along c. Along it, the static permittivity with the cell held is 6.0, and the stiffness against stretching is 34 GPa. A shear thickness vibration's k² is up to 0.2%, with the normal along a. Its motion is along (x, y, z) = (0.00, 0.00, 1.00), with an e of 0.08 C/m² in size and a stiffness at zero field of 7.0 GPa. The static permittivity along that normal is 50.3.", "In a film that its substrate holds in the plane, the transverse coefficient e₃₁,f, which is the charge on its faces for a stretch in the plane, is up to 0.11 C/m² in size, with the film's normal along (x, y, z) = (0.87, 0.00, 0.50). With that normal, e₃₁,f is −0.11 C/m² for a stretch along (x, y, z) = (−0.50, 0.00, 0.87), against −0.02 for one across that. Of the −0.11, −0.06 comes from the electrons with the atoms held, and −0.05 from the atoms' shifts. The harvesting figure e₃₁,f²/ε is under 0.1 GPa.", "In size, the largest longitudinal d is 3.9 pC/N, along (x, y, z) = (0.85, 0.00, 0.53). The largest voltage coefficient g of a plate with electrodes on its faces, which is d over the free crystal's permittivity, both along its normal, is 33.4 mV m/N, along c. The largest shear coefficient of any cut is 10.8 pC/N in size, with the field along a, and the shear in a plane that contains the field. The hydrostatic coefficient, which is the polarisation that an equal pressure on all sides gives, is 1.7 pC/N in size. For a field along the polar axis, in whichever sense gives the larger result, the least of the three principal strain coefficients is 0.0 pC/N. That is no further from zero than its error of 0.8 pC/N, so its sign isn't settled.", "No total e here reaches 0.1 C/m², and two programs' values can differ by 0.02 C/m², so e and the figures that follow from it are rough.", "The lowest vibration at Γ, at 20 cm⁻¹, is too near zero to tell whether the crystal would distort.", "The remaining notes are on the crystal's structure and ground state.", "At its size, the gap in r²SCAN+rVV10 is typically 20 to 40% too narrow, by our tests, and can be under half the real one."]}, "run_times": {"this_property": ["r²SCAN+rVV10 finite-difference Γ-point phonons with their ground state (12 atoms, 80 k-points): 2.1 min on 16 vCPUs (AMD EPYC).", "r²SCAN DFPT permittivity and Born charges with their ground state (12 atoms, 80 k-points, 336-point k-mesh for the density and further k-points of its own for the field's response): 3.0 min on 16 vCPUs (AMD EPYC).", "r²SCAN+rVV10 single point with Berry-phase polarisation, 7 runs (12 atoms, 336 k-points): 19 to 30 s each on 16 vCPUs (AMD EPYC), summing to 3.0 min.", "Together these used 2.2 vCPU-hours."]}}